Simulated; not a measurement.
{"formula": "Sr3Co2O5Cl2", "space_group": "Imm2", "property": "orbital make-up of the electronic states", "method": {"name": "r²SCAN+U (U = 2.3 eV on Co), with Löwdin's projections of the states", "program": "our DFT code", "known_error": "In our tests on eleven compounds of Cr to Ni, VASP's U, which acts on other orbitals than our DFT code's, gave the d states 1 to 9 points more of the valence edge, in one made the lowest empty state another band's, and moved the d states' centre up by up to 0.4 eV and the anion's p down by up to 0.6 in the five where those were compared, while another choice of orbitals often changes a share by 10 to 60% of itself."}, "notes": ["Our DFT code projects the states on free atoms' orbitals, made orthogonal by Löwdin's method, and our own script averages over energy, so counts and shares are approximate.", "A shell's centre is the mean energy of the middle 80% of its filled states, over all its element's atoms, and its marks are the means around their 10% and 90% points. Its count includes its share of the bonds, so a formally empty shell has one too.", "What a shell has below the lowest energy that is counted, as in the 2s bands of N, O and F, is left out, so its count can be short.", "Energies are from the valence-band top, and states are counted down to −12 eV. A shell may have gaps between its marks, so its centre is a mean and needn't be a level. Weight in a distant band can pull a mark far out, and the centre too.", "The U lowers the filled states of the shell that it acts on and raises the empty ones, so these figures depend on its size.", "The shares of the highest filled and the lowest empty state are means over any states that are degenerate with them. Those within 0.3 eV can differ, since a flatter band nearby can outweigh that state.", "The rest of the states lies in shells that aren't named, such as most elements' outer s, or in no orbital, as between the atoms. Most metals' empty p shells aren't projected on, so their neighbours' counts and shares take in part of that weight.", "The empty d shell of Sr is projected on for the shares, and not for the counts.", "The d shell of Sr is wide enough to take in part of the neighbours' states, so its weight in the filled states can be too high.", "The remaining notes are on the crystal's structure and ground state.", "In our tests on oxides, the gap in r²SCAN with a U missed measured ones by 0.5 eV on average, and was about as often too wide as too narrow.", "r²SCAN+U can choose the wrong magnetic order, or give one to a crystal that really has none.", "With a U, an order of the d orbitals can distort a crystal far more than it really does."], "caution": "The crystal's structure or ground state is in some doubt; see the notes after the results.", "values": {"filled_shells": {"Co 3d": {"electrons_per_atom": 6.8, "centre_eV": -4.65, "lower_mark_eV": -6.6, "upper_mark_eV": -1.1}, "O 2p": {"electrons_per_atom": 5.2, "centre_eV": -2.34, "lower_mark_eV": -5.2, "upper_mark_eV": -0.7}, "Cl 3p": {"electrons_per_atom": 5.7, "centre_eV": -2.98, "lower_mark_eV": -4.0, "upper_mark_eV": -2.0}}, "shares_within_0.3_eV_of_the_valence_band_top_percent": {"O 2p": 67, "Co 3d": 28, "Sr 4d": 2, "Cl 3p": 1, "the rest": 3}, "shares_within_0.3_eV_of_the_conduction_band_bottom_percent": {"Co 3d": 75, "O 2p": 20, "Sr 4d": 1, "the rest": 3}, "shares_of_the_highest_filled_state_percent": {"O 2p": 70, "Co 3d": 26, "Sr 4d": 1, "Cl 3p": 1, "the rest": 3}, "shares_of_the_lowest_empty_state_percent": {"Co 3d": 79, "O 2p": 15, "Sr 4d": 2, "Cl 3p": 1, "the rest": 4}}, "structure": {"cell": {"a": 4.075, "b": 23.987, "c": 3.76}, "sites": [["Sr", "2a", 0, 0, 0], ["Sr", "4d", 0, 0.1552, 0.0044], ["Co", "4d", 0, 0.4218, 0.0071], ["O", "2b", 0, 0.5, 0.973], ["O", "4d", 0, 0.0847, 0.5039], ["O", "4d", 0, 0.4076, 0.4985], ["Cl", "4d", 0, 0.2961, 0.0031]], "relaxed_in": "r²SCAN+U (U = 2.3 eV on Co)", "starting_structure": "a measured one from the Crystallography Open Database"}, "ground_state": {"method": "r²SCAN+U", "program": "our DFT code", "energy_above_hull_meV_per_atom": 16, "magnetic_order": "antiferromagnetic"}, "notes_on_the_results": {"notes": ["The remaining notes are on the crystal's structure and ground state.", "The crystal's relaxation began in space group I4/mmm with 12 atoms in the primitive cell, and didn't keep that symmetry.", "The electrons with a U may settle in several states, and this is the lowest that a search found in this cell."]}, "run_times": {"this_property": ["Our DFT code, r²SCAN+U single point with density of states, 2 runs (24 atoms, 75 k-points, 550-point k-mesh for the density of states, spin-polarised): 6.5 to 9.6 min each on 16 vCPUs (AMD EPYC).", "Of these, the runs added for the analysis of the shells (methods run: r²SCAN+U) used 1.7 vCPU-hours.", "Of these, the runs added for the analysis of the band edges (methods run: r²SCAN+U) used 2.6 vCPU-hours.", "A calculation may also rest on runs that weren't added for it."]}}